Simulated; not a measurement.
{"formula": "LaNiRhSb2", "space_group": "P4/nmm", "property": "electric field gradients and quadrupole couplings", "method": {"name": "r²SCAN", "program": "dft", "known_error": "In our tests on 74 crystals, none a known magnet or with a U, 83 quadrupole couplings lay typically 10% from the measured ones, but small ones can be far off, and in four salts with nearly degenerate d orbitals Fe's Mössbauer splittings were mostly 1.6 to 3 times too large."}, "notes": ["The gradients are for atoms at rest. Vzz is the tensor's principal value of largest size. A coupling is the size of eQVzz/h, for the isotope's tabulated quadrupole moment Q (Stone, IAEA, INDC(NDS)-0833, 2021). A site's number counts its element's sites in the structure's order.", "Spin–orbit coupling is left out, which can move the gradients at and beside Sb. In our tests it moved some heavy elements' by next to nothing, and Bi's in Bi₂Se₃ by over half.", "The gradients are those of the magnetic state, whose order, uneven filling of the orbitals or slight distortion can give a site a gradient or an asymmetry that the structure's symmetry forbids. Where it makes a site's atoms differ, the largest is given. An NQR line leaves out the hyperfine field of that order, which would split it.", "The remaining notes are on the crystal's structure and ground state.", "The magnetic orders were compared without spin–orbit coupling, which is strong on Rh, and can change which is lowest."], "caution": "Some of these results are doubtful; see the notes after them.", "values": {"sites": {"La": {"Vzz_1e21_V_per_m2": -0.47, "asymmetry": 0.0, "isotope": "139La", "quadrupole_coupling_size_MHz": 2.36, "highest_NQR_line_MHz": 0.506}, "Ni": {"Vzz_1e21_V_per_m2": null}, "Rh": {"Vzz_1e21_V_per_m2": -6.0, "asymmetry": 0.0}, "Sb1": {"Vzz_1e21_V_per_m2": -17.7, "asymmetry": 0.0, "Vzz_axis": "along c", "isotope": "121Sb", "quadrupole_coupling_size_MHz": 233, "highest_NQR_line_MHz": 69.8}, "Sb2": {"Vzz_1e21_V_per_m2": -1.15, "asymmetry": 0.0, "Vzz_axis": "along c (towards a neighbouring Ni)", "isotope": "121Sb", "quadrupole_coupling_size_MHz": 15.0, "highest_NQR_line_MHz": 4.51}}}, "structure": {"origin_choice": 2, "cell": {"a": 4.524, "c": 10.209}, "sites": [["La", "2c", 0.25, 0.25, 0.2466], ["Ni", "2c", 0.25, 0.25, 0.6162], ["Rh", "2a", 0.75, 0.25, 0], ["Sb", "2b", 0.75, 0.25, 0.5], ["Sb", "2c", 0.25, 0.25, 0.8622]], "relaxed_in": "r²SCAN", "starting_structure": "a calculated one from the Open Quantum Materials Database"}, "ground_state": {"method": "r²SCAN", "program": "dft", "energy_above_hull_meV_per_atom": 0, "magnetic_order": "antiferromagnetic", "kind_of_order_is_decided_in_this_method": false}, "notes_on_the_results": {"notes": ["In 10²¹ V/m², Vzz comes out as −0.07 (asymmetry 0.00) at Ni. That isn't given as a value, since it changes much with the k-points.", "At Sb2, a coarser mesh of k-points changes the gradient by 16%.", "By Löwdin's projections, Sb1's p orbital along the axis of Vzz holds 1.31 electrons, and the two across it 1.11 each on average; Sb2's p orbital along the axis of Vzz holds 1.18 electrons, and the two across it 1.17 each on average. These counts move charge from anions to cations, so they compare only between sites with like neighbours, and to about 0.03 electron. In our tests such counts followed large changes of a gradient, but not always those of about 10%.", "At La and Rh, a coarser mesh of k-points may change the gradient by up to a quarter, or by 0.04 × 10²¹ V/m² where it is small.", "The remaining notes are on the crystal's structure and ground state.", "The magnetic order is undecided, since the lowest states are too close to rank with confidence. DFT often gives a metal weak moments that the real one lacks, so this one's may not be real."]}, "run_times": {"this_property": ["r²SCAN single point with electric field gradients, 2 runs (20 atoms, spin-polarised): 55 s (256 k-points) and 86 s (484 k-points) on 16 vCPUs (AMD EPYC).", "r²SCAN single point (20 atoms, 256 k-points, spin-polarised): 65 s on 16 vCPUs (AMD EPYC).", "Together these used 55 vCPU-minutes."]}}